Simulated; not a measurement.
{"formula": "Lu", "space_group": "P6_3/mmc", "property": "the elastic constants, and the bulk, shear and Young's moduli", "method": {"name": "small strains, starting from the crystal as relaxed in AM05", "program": "VASP 6.6.1", "run_in": "AM05", "as_run": ["VASP strained the relaxed crystal, in AM05."], "in_general": "The cell is strained slightly along each independent direction, its atoms are relaxed, and the elastic constants are read from the stresses, in the ground state's own method and magnetic order. The moduli are Hill's means for a dense polycrystal at 0 K. They say how a perfect crystal gives at first, and nothing of when it yields or breaks. Our DFT code, VASP or ABINIT gives the forces and stresses, and our own scripts fit the constants to them. Outside our DFT code they also relax the atoms, and they correct VASP's stress for its cutoff."}, "notes": ["VASP strained the relaxed crystal, in AM05."], "structure": {"cell": {"a": 3.459, "c": 5.38}, "sites": [["Lu", "2c", "1/3", "2/3", 0.25]], "relaxed_in": "AM05", "starting_structure": "a measured one from the Crystallography Open Database"}, "values": {"bulk_modulus_in_GPa": 49, "shear_modulus_in_GPa": 35, "Young's_modulus_in_GPa": 85}, "notes_on_the_results": {"notes": ["Elastic constants in GPa (atoms relaxed under strains of about 2%, x along a and y in the plane of a and b): C₁₁ = 98.0, C₁₂ = 29.1, C₁₃ = 22.1, C₃₃ = 101, C₄₄ = 33.6.", "A polycrystal, by Hill's mean: bulk modulus 49.3 GPa, shear modulus 35.2 GPa, Young's modulus 85.3 GPa, Poisson's ratio 0.21."]}, "run_times": {"this_calculation": ["The learned potential PET-OMat, finite-difference Hessian to precondition DFT's relaxation, 4 runs (2 atoms): 1 to 12 s each on 4 vCPUs (Intel Xeon), summing to 24 s.", "VASP, AM05 relaxation in a fixed cell for the elastic constants, 4 runs (2 atoms, 8,640 k-points): from 75 s (1 step) to 32 min (3 steps) on 16 vCPUs (AMD EPYC), summing to 50 min.", "Together these used 13 vCPU-hours."]}}